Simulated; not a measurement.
{"what": "Decomposition of SiH3I in the gas", "formula": "SiH3I", "about": "The first step by which one uncharged molecule falls into two, in the gas, which competes with atomic layer deposition. Routes of several steps, chains of radicals, reactions between molecules and those on surfaces weren't searched, and any of them can be far faster. The molecule is a precursor, a co-reactant or a possible by-product of a cycle that deposits a conductor, and may never have been made. Formulas show which atoms are joined, and no multiple bonds.", "method": {"program": "The DFT code, in Gaussian basis sets, with all electrons and scalar relativity (X2C), but for the values that are marked as in plane waves.", "search": "The learned potential OrbMol-v2 searched each species' shapes, conformers and spins. It also ranked the breaking of every bond outside a ring, and the usual eliminations, in which an atom or group moves through a ring of up to six to another that then leaves. It sought the saddles of up to six with low products. DFT followed the loss of each ligand from a metal, and what the potential found likeliest of the rest. Retro-ene steps, those that break two bonds of a ring, and most within one alkyl group weren't searched.", "structures": "The lowest few forms of each low spin, and the saddles, were relaxed in PBE0-D3(BJ), which also gave the harmonic vibrations. That used x2c-TZVPPall on C and H, and the energies' basis on other atoms.", "energies": "Single points on those structures, each with a search for lower electronic states, in x2c-TZVPPall (quadruple zeta from K on) with added diffuse functions, and with no counterpoise correction. Open shells are unrestricted, and so is a singlet where that lowers it. Each species has the spin that is lowest in ωB97M-V, which is the main method, and a saddle has the molecule's. ωB97M(2) is a double hybrid, which can fail badly for a partly filled d shell.", "CCSD(T)": "On restricted Hartree–Fock orbitals, in x2c-TZVPPall, plus MP2's change on going to x2c-QZVPPall with added diffuse functions. Hf to Hg instead have cc-pwCVTZ-PP and cc-pwCVQZ-PP, with core potentials. The valence is correlated, with any shells just under it. It isn't extrapolated to a complete basis.", "plane_waves": "Four functionals that are used on metals' surfaces are shown for comparison, and enter no rate. They are PAW single points on the same structures and spins, with 10 Å or more between periodic images, and cutoffs centred on 510 or 570 eV. RPBE has no dispersion, and optB88-vdW is close kin to rev-vdW-DF2, so their agreement shows little.", "thermal_terms": "An ideal gas of rigid rotors with unscaled harmonic vibrations, in one conformer. The entropy of modes under about 100 cm⁻¹ is damped by Grimme's formula. All the methods share these terms, and the spin–orbit shift.", "charges_and_bond_orders": "Intrinsic charges come from the DFT code's own form of intrinsic atomic orbitals, and bond orders are Wiberg–Mayer indices in similar orbitals.", "rates": "A channel with a saddle has transition-state theory's rate, with no tunnelling. One without is a rough ceiling, as no path was calculated: the equilibrium constant, times the rate at which its products would rejoin at every collision of hard spheres 5 Å across. That ceiling and kT/h cap every channel. A barrier to rejoining, a change of spin or the need to line up can make the real rate lower by powers of ten. Each is then slowed to 100 Pa of N2 by Lindemann and Hinshelwood's formula, with strong collisions and harmonic states. They're forward rates alone, and an error of 10 kJ/mol changes one 8-fold at 300 °C. The shared entropies' error can be tenfold too, and isn't in the spread."}, "check_against_measurements": "A check on 9 measured activation energies (of β-hydride elimination from alkyls of B, Al and Ga, and of the decay of SiH4, Si2H6 and GeH4) missed its marks, as only 5 gave a saddle in PBE0. With ωB97M-V added for such saddles, 9 of the same cases give one, and ωB97M-V is off by a mean of 10 kJ/mol (6.3%), and most on Si2H6, whose saddle lies under its products. Its changes between like molecules are 83% off, and too few are clear for a verdict. On 36 measured main-group bond enthalpies (nearly all to H, halogens or alkyls, and none of them to Ga or In), ωB97M-V is off by a mean of 10 kJ/mol (3.1%), and passes the marks that were set beforehand. Those had too few cases like this molecule's fastest channel to check it. Against 5 measured rates of silanes' and aluminium alkyls' eliminations at high pressure, the rates were off by a mean factor of 18.1 in ωB97M-V, 19.8 in PBE0-D3(BJ) and 86.0 in r²SCAN-D4. As free-energy barriers, in ωB97M-V, 8 differences between them of over 0.2 eV (0.68 on average) were 29% off, and 100% had the right sign. So ωB97M-V missed our pass mark (tenfold, with differences under 50% off and 85% right in sign). No transition metal's rate was checked, nor the slowing at low pressure.", "searched": {"starts_of_the_molecule": 16, "channels_ranked_by_the_learned_potential": 4, "saddles_sought": 2, "saddles_that_it_found": 2}, "channels": [{"reaction": "SiH3I → SiHI + H2", "how": "H and H join and leave the same Si", "products_less_the_molecule": {"enthalpy_at_298_K_kJ_per_mol": {"ωB97M-V": 184.9, "PBE0-D3(BJ)": 196.1, "r²SCAN-D4": 198.1, "ωB97M(2)": 189.2, "CCSD(T)": 186.3}, "agreement": "They agree on its sign, and span 13 kJ/mol, or 7% of ωB97M-V's.", "the_same_in_plane_waves": {"rev-vdW-DF2": 167.6, "r²SCAN+rVV10": 198.5, "optB88-vdW": 167.4, "RPBE": 162.6}, "spin–orbit_shift_within_those_kJ_per_mol (self-consistent two-component PBE0's)": -0.7, "PBE0-D3(BJ)_entropy_at_298_K_and_1_bar_J_per_mol_K": 130}, "saddle": {"notes": "It's the lowest of 16 tries with the learned potential, refined in PBE0-D3(BJ). It was followed downhill to both sides in PBE0-D3(BJ).", "over_the_molecule": {"enthalpy_at_298_K_kJ_per_mol": {"ωB97M-V": 245.8, "PBE0-D3(BJ)": 234.1, "r²SCAN-D4": 230.1, "ωB97M(2)": 255.7, "CCSD(T)": 249.0}, "agreement": "They agree on its sign, and span 26 kJ/mol, or 10% of ωB97M-V's.", "the_same_in_plane_waves": {"rev-vdW-DF2": 216.4, "r²SCAN+rVV10": 229.6, "optB88-vdW": 223.1, "RPBE": 216.4}, "spin–orbit_shift_within_those_kJ_per_mol (self-consistent two-component PBE0's)": -0.5, "PBE0-D3(BJ)_entropy_at_298_K_and_1_bar_J_per_mol_K": 16}, "in_PBE0-D3(BJ)": {"imaginary_wavenumber_cm⁻¹": 1206, "breaking": [{"bond": "Si–H", "length_Å": 1.646, "PBE0_order": 0.78}, {"bond": "Si–H", "length_Å": 1.516, "PBE0_order": 0.73}], "forming": [{"bond": "H–H", "length_Å": 1.205, "PBE0_order": 0.19}], "atoms_Å": "Si 0.000 0.000 0.000; H 0.444 1.581 0.113; H -0.664 1.331 -0.289; H 1.328 -0.006 -0.663; I 0.239 -0.374 2.414"}}, "forward_rate_at_300_°C": {"log10_per_s_in_100_Pa_of_N2": {"ωB97M-V": -9.8, "PBE0-D3(BJ)": -8.9, "r²SCAN-D4": -8.6, "ωB97M(2)": -10.6, "CCSD(T)": -10.1}, "in_ωB97M-V": {"at_high_pressure": {"log10_per_s": -8.5, "Arrhenius_energy_kJ_per_mol": 250, "log10_of_the_prefactor_per_s": 14.3}, "log10_of_the_share_of_10_Pa_of_this_reactant_that_this_step_alone_would_split_at_equilibrium": -3.0}}}, {"reaction": "SiH3I → SiH2 + HI", "how": "H and I join and leave the same Si", "products_less_the_molecule": {"enthalpy_at_298_K_kJ_per_mol": {"ωB97M-V": 296.2, "PBE0-D3(BJ)": 315.7, "r²SCAN-D4": 321.2, "ωB97M(2)": 303.0, "CCSD(T)": 297.9}, "agreement": "They agree on its sign, and span 25 kJ/mol, or 8% of ωB97M-V's.", "the_same_in_plane_waves": {"rev-vdW-DF2": 293.0, "r²SCAN+rVV10": 323.0, "optB88-vdW": 294.1, "RPBE": 283.5}, "spin–orbit_shift_within_those_kJ_per_mol (self-consistent two-component PBE0's)": -0.3, "PBE0-D3(BJ)_entropy_at_298_K_and_1_bar_J_per_mol_K": 143}, "saddle": {"notes": "It's the lowest of 16 tries with the learned potential, refined in PBE0-D3(BJ). It was followed downhill to both sides in PBE0-D3(BJ). In ωB97M-V's enthalpy it lies below the separate products.", "over_the_molecule": {"enthalpy_at_298_K_kJ_per_mol": {"ωB97M-V": 277.3, "PBE0-D3(BJ)": 280.9, "r²SCAN-D4": 288.0, "ωB97M(2)": 286.0, "CCSD(T)": 282.1}, "agreement": "They agree on its sign, and span 11 kJ/mol, or 4% of ωB97M-V's.", "the_same_in_plane_waves": {"rev-vdW-DF2": 261.7, "r²SCAN+rVV10": 288.0, "optB88-vdW": 264.6, "RPBE": 261.9}, "spin–orbit_shift_within_those_kJ_per_mol (self-consistent two-component PBE0's)": -0.4, "PBE0-D3(BJ)_entropy_at_298_K_and_1_bar_J_per_mol_K": 29}, "in_PBE0-D3(BJ)": {"imaginary_wavenumber_cm⁻¹": 594, "breaking": [{"bond": "Si–H", "length_Å": 2.433, "PBE0_order": 0.09}, {"bond": "Si–I", "length_Å": 2.963, "PBE0_order": 0.44}], "forming": [{"bond": "I–H", "length_Å": 1.634, "PBE0_order": 0.9}], "atoms_Å": "Si 0.000 0.000 0.000; H 0.502 0.603 2.303; H -1.428 -0.514 -0.089; H 0.622 -1.350 -0.318; I -0.028 -0.846 2.840"}}, "forward_rate_at_300_°C": {"log10_per_s_in_100_Pa_of_N2": {"ωB97M-V": -13.4, "PBE0-D3(BJ)": -15.0, "r²SCAN-D4": -15.4, "ωB97M(2)": -13.9, "CCSD(T)": -13.5}, "in_ωB97M-V": {"at_high_pressure": {"log10_per_s": -10.7, "Arrhenius_energy_kJ_per_mol": 282, "log10_of_the_prefactor_per_s": 15.0}, "log10_of_the_share_of_10_Pa_of_this_reactant_that_this_step_alone_would_split_at_equilibrium": -7.7}}}, {"reaction": "SiH3I → SiH3 + I", "how": "a covalent bond breaks", "products_less_the_molecule": {"enthalpy_at_298_K_kJ_per_mol": {"ωB97M-V": 300.9, "PBE0-D3(BJ)": 301.0, "r²SCAN-D4": 293.3, "ωB97M(2)": 308.7, "CCSD(T)": 303.2}, "agreement": "They agree on its sign, and span 15 kJ/mol, or 5% of ωB97M-V's.", "the_same_in_plane_waves": {"rev-vdW-DF2": 295.3, "r²SCAN+rVV10": 294.8, "optB88-vdW": 292.6, "RPBE": 274.3}, "spin–orbit_shift_within_those_kJ_per_mol (self-consistent two-component PBE0's)": -31.8, "PBE0-D3(BJ)_entropy_at_298_K_and_1_bar_J_per_mol_K": 127}, "ceiling_on_the_forward_rate_at_300_°C": {"log10_per_s_in_100_Pa_of_N2": {"ωB97M-V": -13.9, "PBE0-D3(BJ)": -13.9, "r²SCAN-D4": -13.3, "ωB97M(2)": -14.6, "CCSD(T)": -14.1}, "in_ωB97M-V": {"at_high_pressure": {"log10_per_s": -10.9, "Arrhenius_energy_kJ_per_mol": 299, "log10_of_the_prefactor_per_s": 16.3}, "log10_of_the_share_of_10_Pa_of_this_reactant_that_this_step_alone_would_split_at_equilibrium": -8.4}}}, {"reaction": "SiH3I → SiH2I + H", "how": "a covalent bond breaks", "products_less_the_molecule": {"enthalpy_at_298_K_kJ_per_mol": {"ωB97M-V": 377.5, "PBE0-D3(BJ)": 355.2, "r²SCAN-D4": 355.5, "ωB97M(2)": 377.7, "CCSD(T)": 375.5}, "agreement": "They agree on its sign, and span 22 kJ/mol, or 6% of ωB97M-V's.", "the_same_in_plane_waves": {"rev-vdW-DF2": 362.8, "r²SCAN+rVV10": 355.3, "optB88-vdW": 362.5, "RPBE": 341.7}, "spin–orbit_shift_within_those_kJ_per_mol (self-consistent two-component PBE0's)": -0.4, "PBE0-D3(BJ)_entropy_at_298_K_and_1_bar_J_per_mol_K": 126}, "ceiling_on_the_forward_rate_at_300_°C": {"log10_per_s_in_100_Pa_of_N2": {"ωB97M-V": -20.1, "PBE0-D3(BJ)": -18.3, "r²SCAN-D4": -18.3, "ωB97M(2)": -20.2, "CCSD(T)": -20.0}, "in_ωB97M-V": {"at_high_pressure": {"log10_per_s": -17.2, "Arrhenius_energy_kJ_per_mol": 379, "log10_of_the_prefactor_per_s": 17.3}, "log10_of_the_share_of_10_Pa_of_this_reactant_that_this_step_alone_would_split_at_equilibrium": -11.8}}}], "these_channels_together": {"conditions": "10 Pa of the vapour in 100 Pa of N2. In ωB97M-V at 300 °C the fastest is SiH3I → SiHI + H2, which has the rate of its saddle. It's for single molecules, with no oligomer counted.", "fastest_of_them_at_300_°C": "the same in every method", "log10_of_the_forward_rate_per_s": {"100 °C": {"ωB97M-V": -21.6, "PBE0-D3(BJ)": -20.1, "r²SCAN-D4": -19.6, "ωB97M(2)": -22.9, "CCSD(T)": -22.1}, "200 °C": {"ωB97M-V": -14.5, "PBE0-D3(BJ)": -13.3, "r²SCAN-D4": -12.9, "ωB97M(2)": -15.5, "CCSD(T)": -14.8}, "300 °C": {"ωB97M-V": -9.8, "PBE0-D3(BJ)": -8.9, "r²SCAN-D4": -8.6, "ωB97M(2)": -10.6, "CCSD(T)": -10.1}, "400 °C": {"ωB97M-V": -6.6, "PBE0-D3(BJ)": -5.9, "r²SCAN-D4": -5.6, "ωB97M(2)": -7.3, "CCSD(T)": -6.9}}, "spread_across_methods_in_powers_of_ten": {"100 °C": 3.4, "200 °C": 2.6, "300 °C": 2.1, "400 °C": 1.7}, "°C_at_which_the_forward_rate_reaches_0.01_per_s": {"ωB97M-V": 635, "PBE0-D3(BJ)": 600, "r²SCAN-D4": 585, "ωB97M(2)": 670, "CCSD(T)": 645}, "°C_at_which_SiH3I → SiHI + H2_alone_would_split_1%_of_10_Pa_of_its_reactant_at_equilibrium": {"ωB97M-V": 375, "PBE0-D3(BJ)": 410, "r²SCAN-D4": 420, "ωB97M(2)": 390, "CCSD(T)": 375}}, "species": [{"species": "SiH3I", "spin_in_ωB97M-V": "singlet", "in_PBE0-D3(BJ)": {"bond_lengths_Å": {"Si–H": [1.48], "Si–I": [2.44]}, "dipole_moment_D": 1.17, "highest_filled_level_eV": -7.75, "orbital_gap_eV": 6.81, "zero_point_energy_kJ_per_mol": 66.1, "entropy_at_298_K_J_per_mol_K": 271, "atoms_Å": "Si 0.000 0.000 0.000; H 0.555 1.361 0.173; H -1.360 0.065 -0.581; H 0.890 -0.817 -0.855; I -0.147 -1.058 2.194"}}, {"species": "I", "spin_in_ωB97M-V": "doublet"}, {"species": "SiH3", "spin_in_ωB97M-V": "doublet", "in_PBE0-D3(BJ)": {"bond_lengths_Å": {"Si–H": [1.49]}, "atoms_Å": "Si 0.000 0.000 0.000; H 0.449 -0.590 1.287; H 0.640 -0.681 -1.155; H 0.249 1.464 -0.035"}}, {"species": "H", "spin_in_ωB97M-V": "doublet"}, {"species": "SiH2I", "spin_in_ωB97M-V": "doublet", "in_PBE0-D3(BJ)": {"bond_lengths_Å": {"Si–H": [1.49], "Si–I": [2.43]}, "atoms_Å": "Si 0.000 0.000 0.000; H 0.374 0.716 1.249; H -0.144 -1.458 0.256; I 1.748 0.340 -1.657"}}, {"species": "H2", "spin_in_ωB97M-V": "singlet", "in_PBE0-D3(BJ)": {"bond_lengths_Å": {"H–H": [0.74]}, "atoms_Å": "H 0.000 0.000 0.000; H -0.017 0.678 -0.309"}}, {"species": "SiHI", "spin_in_ωB97M-V": "singlet", "in_PBE0-D3(BJ)": {"bond_lengths_Å": {"Si–H": [1.53], "Si–I": [2.46]}, "atoms_Å": "Si 0.000 0.000 0.000; H 1.365 0.362 0.578; I 0.688 0.533 -2.305"}}, {"species": "HI", "spin_in_ωB97M-V": "singlet", "in_PBE0-D3(BJ)": {"bond_lengths_Å": {"I–H": [1.61]}, "atoms_Å": "I 0.000 0.000 0.000; H -0.217 1.448 -0.671"}}, {"species": "SiH2", "spin_in_ωB97M-V": "singlet", "in_PBE0-D3(BJ)": {"bond_lengths_Å": {"Si–H": [1.52]}, "atoms_Å": "Si 0.000 0.000 0.000; H 1.512 0.040 -0.197; H -0.111 -1.256 -0.858"}}], "relaxed_again_in_plane_waves": {"method": "From the same search, relaxed in rev-vdW-DF2 with the spin held, and with vibrations by finite differences. Its entropy is harmonic, at 1 bar, with softer modes raised to 50 cm⁻¹.", "species": [{"species": "SiH3I", "in_rev-vdW-DF2": {"spin": "singlet", "entropy_at_298_K_J_per_mol_K": 272, "wavenumbers_cm⁻¹_(imaginary_as_negative)": "346 568 569 875 917 917 2172 2193 2194"}}]}, "run_times": ["search over shapes, conformers and spins, with the learned potential OrbMol-v2, 7 runs (2 to 5 atoms): 7 to 13 s each on 4 vCPUs (AMD EPYC, Intel Xeon).", "rev-vdW-DF2 relaxations and vibrations in plane waves, in the DFT code (5 atoms): 254 s on 8 vCPUs (AMD EPYC).", "single points in four functionals in plane waves, in the DFT code, 13 runs (1 to 5 atoms): 44 to 297 s each on 8 vCPUs (AMD EPYC).", "PBE0-D3(BJ) relaxations and vibrations, in the DFT code, 9 runs (1 to 5 atoms): 3 to 84 s each on 4 vCPUs (AMD EPYC).", "single points in four functionals, with PBE0's charges and bond orders, in the DFT code, 11 runs (1 to 5 atoms): 4 to 50 s each on 4 vCPUs (AMD EPYC).", "survey of the ways to fall apart, with the learned potential OrbMol-v2 (5 atoms): 16 s on 4 vCPUs (Intel Xeon).", "PBE0 single points without and with spin–orbit coupling, in the DFT code, 11 runs (1 to 5 atoms): 2 to 19 s each on 4 vCPUs (AMD EPYC).", "CCSD(T) in a triple-zeta basis, and MP2 in a quadruple-zeta one, in the DFT code, 3 runs (5 atoms): 5 to 14 s each on 8 vCPUs (AMD EPYC).", "CCSD(T) in a triple-zeta basis, and MP2 in a quadruple-zeta one, in the DFT code, 8 runs (1 to 4 atoms): 2 to 16 s each on 4 vCPUs (AMD EPYC).", "search for a saddle point, with the learned potential OrbMol-v2, 2 runs (5 atoms): 40 to 64 s each on 4 vCPUs (Intel Xeon).", "PBE0-D3(BJ) saddle search and vibrations, in the DFT code, 2 runs (5 atoms): 84 to 91 s each on 4 vCPUs (AMD EPYC)."]}